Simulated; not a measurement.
{"formula": "PaIrPd2", "space_group": "P4/mmm", "property": "orbital make-up of the electronic states", "method": {"name": "r²SCAN, with Löwdin's projections of the states", "program": "our DFT code", "known_error": "In our tests on 61 crystals, our DFT code and VASP agreed within 0.05 eV on a centre and 1 point on a share nine times in ten, but another choice of orbitals often changes a share by 10 to 60% of itself, and typically moves a centre by 0.1 eV, or by 0.3 for an early metal's d and 0.7 for a metal's p."}, "notes": ["Our DFT code projects the states on free atoms' orbitals, made orthogonal by Löwdin's method, and our own script averages over energy, so counts and shares are approximate.", "A shell's centre is the mean energy of the middle 80% of its filled states, over all its element's atoms, and its marks are the means around their 10% and 90% points. Its count includes its share of the bonds, so a formally empty shell has one too.", "Energies are from the Fermi level, and states are counted down to −12 eV, or −17 for Pa 6d. A shell may have gaps between its marks, so its centre is a mean and needn't be a level. Weight in a distant band can pull a mark far out, and the centre too.", "In reality the 5f states of Pa are much changed by spin–orbit coupling and by correlation, which are left out, so their figures are only a rough guide.", "Densities of states are of both spins, and are converged to about 5%, except beside narrow peaks and in dips. Those at the Fermi level are averaged over about 0.1 eV, so beside a steep edge they take in its tail.", "The rest of the states lies in shells that aren't named, such as most elements' outer s, or in no orbital, as between the atoms. Most metals' empty p shells aren't projected on, so their neighbours' counts and shares take in part of that weight.", "The d shell of Pa is wide enough to take in part of the neighbours' states, so its weight in the filled states and at the Fermi level can be too high.", "These states are calculated without spin–orbit coupling, which would split Ir 5d.", "The remaining notes are on the crystal's structure and ground state.", "Few compounds of Pa have been made, so a missing competing phase is likelier than usual.", "DFT can miss strong correlation in the 5f bands of protactinium, so the real states at the Fermi level may be quite different."], "structure": {"cell": {"a": 4.012, "c": 4.275}, "sites": [["Pa", "1a", 0, 0, 0], ["Ir", "1c", 0.5, 0.5, 0], ["Pd", "2e", 0, 0.5, 0.5]], "relaxed_in": "r²SCAN", "starting_structure": "a calculated one from the Open Quantum Materials Database"}, "values": {"filled_shells": {"Pa 6d": {"electrons_per_atom": 3.1, "centre_eV": -4.42, "lower_mark_eV": -6.3, "upper_mark_eV": -1.7}, "Pa 5f": {"electrons_per_atom": 1.7, "centre_eV": -2.94, "lower_mark_eV": -5.2, "upper_mark_eV": -0.7}, "Ir 5d": {"electrons_per_atom": 7.9, "centre_eV": -3.58, "lower_mark_eV": -5.7, "upper_mark_eV": -1.8}, "Pd 4d": {"electrons_per_atom": 9.1, "centre_eV": -4.16, "lower_mark_eV": -5.8, "upper_mark_eV": -2.3}}, "states_at_the_fermi_level_per_eV_per_atom": 0.21, "mean_states_per_eV_per_atom_in_ranges_from_the_fermi_level": {"−1.5 to 0 eV": 0.31, "−0.3 to 0 eV": 0.11, "0 to 0.3 eV": 0.9, "0 to 1.5 eV": 2.48}, "shares_at_the_fermi_level_percent": {"Pa 5f": 84, "Pa 6d": 4, "Pd 4d": 3, "Ir 5d": 2, "the rest": 6}, "states_at_the_fermi_level_per_eV_per_atom_of_its_element": {"Pa 6d": 0.034, "Pa 5f": 0.69, "Ir 5d": 0.02, "Pd 4d": 0.013}}, "ground_state": {"method": "r²SCAN", "program": "our DFT code", "energy_above_hull_meV_per_atom": 0, "magnetic_order": "none"}, "notes_on_the_results": {"notes": ["Within 1.5 eV of the Fermi level the density of states, per eV and atom and averaged over about 0.1 eV, is highest (5.00) at +0.75 eV. It stays above half of that from +0.33 to +0.97 eV. Within 1.5 eV of the Fermi level it is lowest (0.11) at −0.25 eV.", "The remaining notes are on the crystal's structure and ground state.", "Spin–orbit coupling takes the ground state's density of states at the Fermi level from 0.21 to 0.16 per eV per atom."]}, "run_times": {"this_property": ["Our DFT code, r²SCAN single point with density of states (4 atoms, 648 k-points, 3,840-point k-mesh for the density of states): 14 s on 4 vCPUs (AMD EPYC)."]}}